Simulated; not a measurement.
{"formula": "Cs4SrSn3Se9", "space_group": "R3", "property": "Raman spectrum", "method": {"name": "harmonic modes at Γ, from force constants by displacements in r²SCAN+rVV10, and Born charges and Raman tensors by perturbation theory in r²SCAN, with Placzek's formula for a powder's areas at 532 nm and 300 K, off resonance", "program": "The DFT code, with our own scripts for the modes, their symmetries and their areas", "known_error": "In our tests on 40 insulators, half of 110 measured Raman lines were met within 1.4%, and nine in ten within 7%; the line of largest area was the one that is measured strongest in 8 of 10 crystals (whose spectra we took from memory), and no efficiency was set against a measured one."}, "notes": ["Strongest means of largest area. Widths aren't calculated, and a narrow line may stand taller.", "Only a few kinds of bond are examined in naming a mode's motion, so it may also stretch others.", "Polar modes are given at their transverse frequencies, with only the Raman area that is scattered within about 15 cm⁻¹ of those. Their longitudinal and oblique waves scatter at other frequencies, and are left out of the lines, the total and the shares.", "Stability away from Γ wasn't calculated.", "The values leave out spin–orbit coupling.", "The remaining notes are on the crystal's structure and ground state.", "The gap in r²SCAN+rVV10 is typically 20 to 30% too narrow, by our tests."], "caution": "Some of these results are doubtful; see the notes after them.", "structure": {"cell": {"a": 14.534, "c": 9.732}, "sites": [["Cs", "3a", 0, 0, 0], ["Cs", "9b", 0.0043, 0.5614, 0.3191], ["Sr", "3a", 0, 0, 0.4622], ["Sn", "9b", 0.0149, 0.4426, 0.9172], ["Se", "9b", 0.0268, 0.4331, 0.6545], ["Se", "9b", 0.0312, 0.8372, 0.2918], ["Se", "9b", 0.1719, 0.0545, 0.6874]], "relaxed_in": "r²SCAN+rVV10", "starting_structure": "a measured one from the Crystallography Open Database"}, "values": {"lines_allowed_by_symmetry": 32, "strongest_line_cm-1": 180, "strongest_line_percent_of_area": 31, "strongest_line_efficiency_1e-9_per_cm_per_sr": 2300, "total_efficiency_1e-9_per_cm_per_sr": 7500, "lines": [{"frequency_cm-1": 39, "symmetry": "E", "area_percent_of_strongest": null, "kinetic_energy_and_motion": "Cs 88%"}, {"frequency_cm-1": 43, "symmetry": "A", "area_percent_of_strongest": null, "kinetic_energy_and_motion": "Cs 52%, Se 31%"}, {"frequency_cm-1": 44, "symmetry": "E", "area_percent_of_strongest": null, "kinetic_energy_and_motion": "Se 46%, Cs 45%"}, {"frequency_cm-1": 47, "symmetry": "E", "area_percent_of_strongest": null, "kinetic_energy_and_motion": "Cs 62%, Se 25%"}, {"frequency_cm-1": 48, "symmetry": "A", "area_percent_of_strongest": null, "kinetic_energy_and_motion": "Cs 85%"}, {"frequency_cm-1": 53, "symmetry": "A", "area_percent_of_strongest": 4, "kinetic_energy_and_motion": "Cs 54%, Sn 25%, Se 20%"}, {"frequency_cm-1": 54, "symmetry": "E", "area_percent_of_strongest": 7, "kinetic_energy_and_motion": "Se 47%, Cs 28%, Sn 21%"}, {"frequency_cm-1": 56, "symmetry": "A", "area_percent_of_strongest": 2, "kinetic_energy_and_motion": "Cs 60%, Se 24%"}, {"frequency_cm-1": 57, "symmetry": "E", "area_percent_of_strongest": 16, "kinetic_energy_and_motion": "Cs 53%, Se 21%, Sn 18%"}, {"frequency_cm-1": 58, "symmetry": "A", "area_percent_of_strongest": 10, "kinetic_energy_and_motion": "Cs 48%, Se 30%"}, {"frequency_cm-1": 67, "symmetry": "E", "area_percent_of_strongest": 12, "kinetic_energy_and_motion": "Cs 54%, Se 34%"}, {"frequency_cm-1": 68, "symmetry": "A", "area_percent_of_strongest": 7, "kinetic_energy_and_motion": "Se 43%, Cs 41%, Sn 16%"}, {"frequency_cm-1": 69, "symmetry": "A", "area_percent_of_strongest": 3, "kinetic_energy_and_motion": "Se 89%"}, {"frequency_cm-1": 78, "symmetry": "E", "area_percent_of_strongest": 8, "kinetic_energy_and_motion": "Se 65%, Cs 20%"}, {"frequency_cm-1": 79, "symmetry": "A", "area_percent_of_strongest": 15, "kinetic_energy_and_motion": "Se 66%, Sn 24%"}, {"frequency_cm-1": 83, "symmetry": "A", "area_percent_of_strongest": 9, "kinetic_energy_and_motion": "Se 58%, Sn 21%"}, {"frequency_cm-1": 83, "symmetry": "E", "area_percent_of_strongest": 8, "kinetic_energy_and_motion": "Se 83%"}, {"frequency_cm-1": 91, "symmetry": "A", "area_percent_of_strongest": 5, "kinetic_energy_and_motion": "Se 90%"}, {"frequency_cm-1": 95, "symmetry": "E", "area_percent_of_strongest": 5, "kinetic_energy_and_motion": "Se 72%"}, {"frequency_cm-1": 102, "symmetry": "E", "area_percent_of_strongest": 38, "kinetic_energy_and_motion": "Se 68%, Sn 25%"}, {"frequency_cm-1": 115, "symmetry": "E", "area_percent_of_strongest": 4, "kinetic_energy_and_motion": "Se 80%, Sn 17%"}, {"frequency_cm-1": 120, "symmetry": "A", "area_percent_of_strongest": 10, "kinetic_energy_and_motion": "Se 93%"}, {"frequency_cm-1": 140, "symmetry": "E", "area_percent_of_strongest": 2, "kinetic_energy_and_motion": "Sr 50%, Se 47%"}, {"frequency_cm-1": 148, "symmetry": "A", "area_percent_of_strongest": 6, "kinetic_energy_and_motion": "Sr 60%, Se 37%"}, {"frequency_cm-1": 180, "symmetry": "A", "area_percent_of_strongest": 100, "kinetic_energy_and_motion": "Se 89%; stretches Sn–Se"}, {"frequency_cm-1": 191, "symmetry": "E", "area_percent_of_strongest": 2, "kinetic_energy_and_motion": "Se 88%; stretches Sn–Se"}, {"frequency_cm-1": 204, "symmetry": "A", "area_percent_of_strongest": 7, "kinetic_energy_and_motion": "Se 70%, Sn 30%; stretches Sn–Se"}, {"frequency_cm-1": 215, "symmetry": "E", "area_percent_of_strongest": 4, "kinetic_energy_and_motion": "Se 69%, Sn 31%; stretches Sn–Se"}, {"frequency_cm-1": 240, "symmetry": "E", "area_percent_of_strongest": 4, "kinetic_energy_and_motion": "Se 56%, Sn 44%; stretches Sn–Se"}, {"frequency_cm-1": 249, "symmetry": "A", "area_percent_of_strongest": 19, "kinetic_energy_and_motion": "Se 56%, Sn 44%; stretches Sn–Se"}, {"frequency_cm-1": 255, "symmetry": "E", "area_percent_of_strongest": 11, "kinetic_energy_and_motion": "Se 50%, Sn 50%; stretches Sn–Se"}, {"frequency_cm-1": 261, "symmetry": "A", "area_percent_of_strongest": 6, "kinetic_energy_and_motion": "Se 52%, Sn 48%; stretches Sn–Se"}], "optical_modes_by_where_symmetry_allows_them": {"Raman and infrared": "16A + 16E"}, "mean_electronic_permittivity": 4.91}, "ground_state": {"method": "r²SCAN+rVV10", "program": "dft", "energy_above_hull_meV_per_atom": 0, "magnetic_order": "none"}, "notes_on_the_results": {"notes": ["Its lines under 50 cm⁻¹ aren't counted among the strongest, in the shares or in the efficiencies. They lie close to the laser's own line, and their areas go nearly as the inverse square of an unsure frequency. As calculated, and in percent of the strongest line above 50 cm⁻¹, those areas are under 1 at 39, 19 at 43, 12 at 44, 9 at 47 and 4 at 48 cm⁻¹.", "In the vibration at 180 cm⁻¹, with the largest move of an atom taken as 0.1 Å, the first-order changes of length include +0.03 to +0.11 Å for Sn–Se (2.49 to 2.60 Å long, and changing most at 2.60), −0.06 to 0.00 Å for Sr–Se (3.10 to 3.11 Å long) and −0.08 to +0.02 Å for Cs–Se (3.67 to 4.03 Å long, and changing most at 4.03).", "For the three strongest lines above 50 cm⁻¹, the sites with at least 15% of the kinetic energy are: Se1 (55%) and Se3 (22%) in the A line at 180 cm⁻¹; Se2 (34%), Se1 (25%) and Sn (25%) in the E line at 102 cm⁻¹; Sn (44%) and Se2 (43%) in the A line at 249 cm⁻¹. An element's sites are numbered in the structure's order.", "With a least direct gap of only 2.11 eV in r²SCAN+rVV10, the Raman strengths are rough, and in our test a gap of 1.2 eV gave ZnO the wrong strongest line. They grow fast as a gap narrows, so any error in the gap shows in them, and a laser of 2.33 eV that is near the real gap, or above it, gives other strengths, by resonance."]}, "run_times": {"this_property": ["r²SCAN+rVV10 finite-difference Γ-point phonons with their ground state (17 atoms, 3×3×3 k-mesh): 6.5 min on 16 vCPUs (Intel Xeon).", "r²SCAN DFPT permittivity and Born charges with their ground state (17 atoms, 3×3×3 k-mesh, further k-points of its own for the field's response): 53 s on 16 vCPUs (Intel Xeon).", "r²SCAN DFPT Raman tensors and χ⁽²⁾ with their ground state (17 atoms, 3×3×3 k-mesh, further k-points of its own for the field's response): 6.8 min on 16 vCPUs (Intel Xeon).", "Together these used 3.8 vCPU-hours."]}}